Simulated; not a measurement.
{"formula": "C22H14F2", "space_group": "P-1", "property": "relaxed structure and formation energy", "method": {"name": "r²SCAN+rVV10", "program": "dft", "known_error": "On molecular and organic crystals with hydrogen in our tests, none with a Hubbard U, it put 14 formation energies 0.1 eV per atom below their measured enthalpies, and made volumes 5% too small, on average. Its competing phases and elements may have used any of our builds. Put on one zero, their energies agreed within 0.13 meV per atom in nine of ten, but about one magnetic run in fifty ended in another state."}, "notes": ["The hull is built from a list of measured and predicted phases of these elements, in the same method. Most of those were relaxed by a learned potential and then loosely by DFT, which in a few left the potential's cell as it was.", "The formation energy leaves out zero-point energy, which matters with so much hydrogen.", "The cohesive energy is relative to free atoms, and not to free molecules.", "An organic compound can lie far above the hull and still keep, since its bonds change only over high barriers.", "The groups are judged by their atoms' distances, and leave out bonds to metals.", "A label such as C1 counts that element's sites, in the structure's order.", "The formation energy is relative to graphite, H₂ molecules and F₂ molecules.", "Our list of phases has no other structure of this formula, so none was compared.", "In a crystal of molecules, the gap in r²SCAN+rVV10 was typically 35 to 45% narrower than by G₀W₀ in our tests."], "values": {"formation_energy_eV_per_atom": -0.085, "energy_above_hull_meV_per_atom": 194, "cohesive_energy_eV_per_atom": 5.46, "band_gap_eV": 3.11, "gap_is_direct": false, "least_direct_gap_eV": 3.18, "density_g_per_cm3": 1.44, "volume_Å3_per_atom": 9.63, "magnetic_order": "none", "covalent_groups_of_non_metals_per_formula_unit": {"C22H14F2": 1}, "dimensions_of_bonding": 0, "is_polar": false, "nearest_neighbours_Å": {"C–H": 1.08, "C–F": 1.36, "C–C": 1.37}, "neighbours": {"C1, C2, C3, C4, C5, C11, C12, C13, C14, C15, C17, C18, C19 and C22": "1 H at 1.08 to 1.09 Å and 2 C at 1.37 to 1.41 Å (C–C–C 118 to 123°)", "C6, C7, C8, C10, C16 and C20": "3 C at 1.38 to 1.49 Å", "C9 and C21": "1 F at 1.36 Å and 2 C at 1.38 Å", "H1, H2, H3, H4, H5, H6, H7, H8, H9, H10, H11, H12, H13 and H14": "1 C at 1.08 to 1.09 Å", "F1 and F2": "1 C at 1.36 Å"}, "lowest_mixture_of_other_formulas": [{"formula": "C", "share_of_atoms": 0.5}, {"formula": "CH4", "space_group": "I-43m", "share_of_atoms": 0.395, "formation_energy_eV_per_atom": -0.258, "structure_is_from": "the Materials Project"}, {"formula": "HF", "space_group": "Cmc2_1", "share_of_atoms": 0.105, "formation_energy_eV_per_atom": -1.678, "structure_is_from": "our own calculations"}], "energy_above_that_mixture_meV_per_atom": 194}, "structure": {"cell": {"a": 8.346, "b": 9.147, "c": 11.003, "alpha": 87.93, "beta": 75.76, "gamma": 64.34}, "sites": [["C", "2i", 0.0148, 0.2693, 0.3254], ["C", "2i", 0.0231, 0.8216, 0.4044], ["C", "2i", 0.0265, 0.2452, 0.7866], ["C", "2i", 0.041, 0.2439, 0.1969], ["C", "2i", 0.07, 0.804, 0.2726], ["C", "2i", 0.1191, 0.2073, 0.5221], ["C", "2i", 0.153, 0.1774, 0.3845], ["C", "2i", 0.1711, 0.2794, 0.717], ["C", "2i", 0.2057, 0.1228, 0.1299], ["C", "2i", 0.2215, 0.2618, 0.5813], ["C", "2i", 0.2658, 0.3311, 0.7826], ["C", "2i", 0.3168, 0.0547, 0.3131], ["C", "2i", 0.322, 0.3995, 0.3073], ["C", "2i", 0.318, 0.8173, 0.8116], ["C", "2i", 0.3447, 0.0265, 0.1849], ["C", "2i", 0.3698, 0.2996, 0.5175], ["C", "2i", 0.3853, 0.3947, 0.1777], ["C", "2i", 0.3832, 0.8097, 0.6819], ["C", "2i", 0.4096, 0.3619, 0.7194], ["C", "2i", 0.4355, 0.2958, 0.3788], ["C", "2i", 0.436, 0.715, 0.8789], ["C", "2i", 0.4608, 0.3445, 0.5874], ["H", "2i", -0.0055, 0.258, 0.8885], ["H", "2i", 0.0645, 0.6833, 0.8497], ["H", "2i", 0.0986, 0.8624, 0.4512], ["H", "2i", 0.1132, 0.6349, 0.6204], ["H", "2i", 0.181, 0.83, 0.2194], ["H", "2i", 0.1819, 0.4841, 0.3531], ["H", "2i", 0.1795, 0.9025, 0.8595], ["H", "2i", 0.2227, 0.3436, 0.8847], ["H", "2i", 0.2929, 0.891, 0.6278], ["H", "2i", 0.2985, 0.4751, 0.1217], ["H", "2i", 0.4243, 0.9812, 0.3581], ["H", "2i", 0.4711, 0.9323, 0.1286], ["H", "2i", 0.4264, 0.6293, 0.4625], ["H", "2i", 0.4836, 0.4, 0.7695], ["F", "2i", 0.2319, 0.0959, 0.0046], ["F", "2i", 0.3745, 0.7212, 1.0057]], "relaxed_in": "r²SCAN+rVV10", "before_relaxation": {"source": "a measured one from the Crystallography Open Database", "space_group": "P-1", "cell": {"a": 8.409, "b": 9.625, "c": 11.262, "alpha": 87.7, "beta": 74.89, "gamma": 64.11}, "sites": [["C", "2i", 0.016, 0.2745, 0.335], ["C", "2i", 0.0158, 0.822, 0.3994], ["C", "2i", 0.0362, 0.2413, 0.7829], ["C", "2i", 0.0376, 0.2512, 0.2108], ["C", "2i", 0.0593, 0.8056, 0.2713], ["C", "2i", 0.122, 0.207, 0.525], ["C", "2i", 0.1513, 0.1814, 0.3906], ["C", "2i", 0.1788, 0.2749, 0.7118], ["C", "2i", 0.1947, 0.1325, 0.1438], ["C", "2i", 0.225, 0.2591, 0.5804], ["C", "2i", 0.2757, 0.3235, 0.7723], ["C", "2i", 0.3078, 0.06, 0.3173], ["C", "2i", 0.326, 0.3985, 0.31], ["C", "2i", 0.3265, 0.817, 0.8127], ["C", "2i", 0.33, 0.0363, 0.1935], ["C", "2i", 0.3715, 0.2961, 0.5136], ["C", "2i", 0.3885, 0.396, 0.184], ["C", "2i", 0.3897, 0.8131, 0.6865], ["C", "2i", 0.4142, 0.3539, 0.7082], ["C", "2i", 0.4343, 0.2926, 0.3774], ["C", "2i", 0.4395, 0.7123, 0.874], ["C", "2i", 0.4608, 0.3391, 0.5798], ["H", "2i", 0.0079, 0.2518, 0.8686], ["H", "2i", 0.0528, 0.6852, 0.8262], ["H", "2i", 0.083, 0.854, 0.4358], ["H", "2i", 0.0912, 0.6458, 0.6175], ["H", "2i", 0.1533, 0.8267, 0.2236], ["H", "2i", 0.209, 0.4724, 0.3508], ["H", "2i", 0.2094, 0.8895, 0.8549], ["H", "2i", 0.243, 0.3347, 0.8581], ["H", "2i", 0.3129, 0.8828, 0.6432], ["H", "2i", 0.3148, 0.4668, 0.1395], ["H", "2i", 0.3987, 0.994, 0.3529], ["H", "2i", 0.4354, 0.9561, 0.1449], ["H", "2i", 0.4422, 0.6405, 0.4634], ["H", "2i", 0.4781, 0.3844, 0.7491], ["F", "2i", 0.217, 0.1102, 0.0205], ["F", "2i", 0.3794, 0.7158, 0.9992]]}}, "measured": ["Measured at an unlisted temperature: a = 8.409 Å, b = 9.625 Å, c = 11.262 Å, α = 87.70°, β = 74.89° and γ = 64.11° (Feng and Han, Acta Crystallographica E, 2011; COD 2230924). The relaxed volume is 7.3% smaller. In the measured cell, the relaxed fractional coordinates put every atom but H within 0.21 Å of its measured place, and every H within 0.31 Å. A measured place of H is often rough, above all where it was found with X-rays, which hardly see H and put it too near the atom that it is bonded to."], "notes_on_the_results": {"notes": ["DFT reaches this structure both by itself and after a learned potential has taken the relaxation's first steps. No distortion of lower symmetry was looked for, except any that an order of spins or orbitals brings, so the crystal may be unstable against one.", "Its volume ends 7% smaller than in the measured structure from which it began. The calculation leaves out thermal and zero-point expansion.", "The strongest bonds, judged by their lengths, form separate C₂₂H₁₄F₂ groups, and the shortest contact between those is H–H at 2.37 Å. Between atoms other than H it is C–F at 3.09 Å.", "No moments survive from a start with parallel spins.", "The band gap is indirect, from the zone-boundary point k = (0.5, 0.5, 0.5) to the zone-boundary point k = (0, 0.5, −0.5). The least direct gap lies at the zone-boundary point k = (0, 0.5, −0.5). Here k is in the reciprocal axes of the conventional cell."]}, "run_times": {"relaxation_and_ground_state": ["The learned potential PET-MAD, first guess at the structure, which DFT may not use (76 atoms): 49 s on 4 vCPUs (Intel Xeon).", "r²SCAN+rVV10 single point, 2 runs (76 atoms, spin-polarised): 16 s (12 k-points) and 33 s (18 k-points) on 16 vCPUs (Intel Xeon).", "r²SCAN+rVV10 relaxation, 5 runs (76 atoms): from 16 s (12 k-points, 9 steps) to 49 s (12 k-points, 12 steps) on 16 vCPUs, summing to 2.4 min.", "r²SCAN+rVV10 single point with band energies, 3 runs (76 atoms, 18 k-points): from 11 s (bands at 15 k-points) to 51 s (bands at 66 k-points) on 16 vCPUs, summing to 75 s.", "Together these used 75 vCPU-minutes."]}}